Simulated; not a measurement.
{"material": "A free film of polar orthorhombic (Pca2₁) Hf0.5Zr0.5O2 with (100) faces, 6 layers of cations thick, in a 1×2 cell, at its crystal's own lattice, bare, doped with 1 × (1 La for Hf and 1 interstitial H) in the cell", "series": ["A free film of Hf0.5Zr0.5O2, 6 layers of cations thick, with 4 in each, at its crystal's own lattice, doped with 1 × (1 La for Hf and 1 interstitial H) in the cell. What changes is the phase and its face.", "A free film of a compound in the phase polar orthorhombic (Pca2₁) with (100) faces, 6 layers of cations thick, in a 1×2 cell, at its crystal's own lattice, bare, doped with 1 × (1 La for the host's cation and 1 interstitial H) in the cell. What changes is the compound.", "A free film of polar orthorhombic (Pca2₁) Hf0.5Zr0.5O2 with (100) faces, 6 layers of cations thick, in a 1×2 cell, at its crystal's own lattice, bare, doped with 1 × (a dopant's neutral group) in the cell. What changes is the dopant."], "method": "Plane-wave PAW DFT in VASP 6.6.1, with static nuclei and a 600 eV cutoff, on a neutral periodic film of Zr12Hf11LaO48H with 14 Å of vacuum and a dipole correction. It was cut from the crystal's r²SCAN+rVV10 structure (indexed on a cell of 5.248, 5.039 and 5.061 Å at 90.0°, 90.2° and 90.0°), with a face of 5.039 × 10.123 Å at 90.0°. Hf and Zr fill alternate planes, which cross the film. Energies are on a 2×1 k-mesh that is shifted off Γ. Levels are on a 2×1 one with Γ, which can miss a band's edge, and so are HSE06's energies, as differences from r²SCAN+rVV10's. One-shot HSE06 is HSE06's energy and levels on r²SCAN+rVV10's orbitals, without self-consistency. There is no vibrational energy, substrate or electrode. The cell has 24 cation sites, 4 in each layer, so the dopants aren't dilute. At each depth the learned potential PET-MAD, with an electrostatic term of ours, searched their sites and surroundings, from the undoped film's r²SCAN+rVV10 structure. The dopants stay in the named layers of cations, or for an anion beside them, and anything that only balances their charge may lie about a layer further. The middle is only 2 layers under a face's, so it isn't the bulk. It is both central layers, which dopants may share, so the sign of the vacuum's step there can depend on which the search took. A dopant may also take a Zr's place, and that Zr then takes a nearby Hf's in its layer. r²SCAN+rVV10 relaxed the lowest few, with every atom free and steps from PET-MAD, and the other functionals' values are single points on the lowest that keeps the phase, or failing that the lowest. Any in which an added atom has moved well over a layer from its depth is passed over. For the solution energy the undoped film takes up 1 cation of hexagonal La2O3 and 0.5 H2O and gives off 1 cation of monoclinic HfO2, with molecules as free ones at 0 K. By our own mark, a doped film keeps its phase if the bonds of the half of its cations that lie furthest from the dopants are, as vectors, within 0.16 Å of the undoped film's on average.", "known_errors": ["r²SCAN+rVV10's segregation energies, against 4 estimated from annealed surfaces (Y in ZrO2 and Al2O3, Ca in MgO and Mg in Al2O3): 143% off on average (our mark is 50%), and 3 are too large in size; 4 of 4 have the right sign. This missed our marks. Their trends across dopants, and the solution energies, are unchecked.", "The crystals' ionisation energies in HSE06, one-shot or self-consistent, against 9 from photoemission on oxides and GaN: 7% off on average (our mark is 10%), and 3 are too large in size; the changes between them are 71% off (mark 50%), and 24 of 27 go the right way. This missed our marks.", "A search with twice the effort, from another seed, found a lower form, by over 0.05 eV a cell, in 3 of 35 of the dopants' depths that keep their phase. The largest gain was 1.05 eV a cell, or 70% of their mean solution energy.", "In PBEsol, Quantum ESPRESSO's energies for each area differ from VASP's by 1.1% on average, in 82 of our bare films.", "On average over the 306 of our bare Hf0.5Zr0.5O2 films that had both, one-shot HSE06 differs from self-consistent HSE06 by 0.2% in the energy for each area, +0.05 eV (+0.6%) in the ionisation energy and +0.13 eV (+2.4%) in the gap.", "A dopant's own empty level may be further off. One-shot gaps are wider than self-consistent ones by 10% in TiO2, 32% in CeO2, and within 5% of them in our other compounds that had both.", "A doped film often has several nearly tied forms, and which is lowest can change the vacuum's step by 1 eV, or as much as its whole size."], "doubts": ["Some of these results are doubtful; see the notes after them."], "thickness_at_the_crystal's_density_nm": 1.57, "segregation_energy_eV_per_La": {"about": "The film's energy with the dopants there, over that with them in its middle.", "in the top layer": {"r²SCAN+rVV10": -2.557, "r²SCAN": -2.455, "PBEsol": -2.286, "LDA": -2.408, "one-shot HSE06": -2.404, "methods_agree_on_the_sign": "yes"}, "in the second layer": {"r²SCAN+rVV10": -0.305, "r²SCAN": -0.232, "PBEsol": -0.318, "LDA": -0.403, "one-shot HSE06": -0.178, "methods_agree_on_the_sign": "yes"}}, "about_the_edges": "Against the vacuum beside each face. The film's own edges are its last filled and first empty levels, wherever in the film they lie.", "the_undoped_film's_own_edges_eV": {"r²SCAN+rVV10": {"top": {"ionisation_energy": 7.39, "electron_affinity": 3.5}, "bottom": {"ionisation_energy": 7.58, "electron_affinity": 3.69}, "gap": 3.89}, "one-shot HSE06": {"top": {"ionisation_energy": 8.16, "electron_affinity": 3.04}, "bottom": {"ionisation_energy": 8.35, "electron_affinity": 3.23}, "gap": 5.12}}, "about_the_sites": "Coordinations are Hoppe's effective ones, with their weighted bond lengths, and charges are Bader's.", "with_the_dopants": {"in the top layer": {"search": "PET-MAD relaxed 575 starts, of which 21 left the phase, and r²SCAN+rVV10 relaxed 4. Of PET-MAD's starts, 3 came from the forms that like dopants or hosts take. The others ended -0.31 (out of the phase), +0.01 and +0.02 eV from this one.", "r²SCAN+rVV10_change_in_the_bonds_far_from_them_A": 0.01, "that_change_in_each_layer_from_the_top_A": [0.35, 0.11, 0.03, 0.01, 0.01, 0.0], "solution_energy_eV_per_La": {"r²SCAN+rVV10": -2.046, "r²SCAN": -1.915, "PBEsol": -1.867, "LDA": -2.223, "one-shot HSE06": -1.864, "methods_agree_on_the_sign": "yes"}, "change_from_the_undoped_film_in_the_top's_vacuum_over_the_bottom's_eV": {"r²SCAN+rVV10": -1.0, "r²SCAN": -1.0, "PBEsol": -0.96, "LDA": -0.97}, "the_film's_own_edges_eV": {"r²SCAN+rVV10": {"top": {"ionisation_energy": 6.39, "electron_affinity": 2.24}, "bottom": {"ionisation_energy": 7.59, "electron_affinity": 3.44}, "gap": 4.15}, "one-shot HSE06": {"top": {"ionisation_energy": 7.16, "electron_affinity": 1.79}, "bottom": {"ionisation_energy": 8.36, "electron_affinity": 2.99}, "gap": 5.38}}, "r²SCAN+rVV10_sites": [{"what": "La", "depth_under_the_top_layer_A": -0.5, "coordination": 3.9, "bond_A": 2.322, "bader_charge_e": 2.18}, {"what": "H", "depth_under_the_top_layer_A": -1.46, "distances_to_those_before_A": [2.92]}]}, "in the second layer": {"search": "PET-MAD relaxed 620 starts, of which 72 left the phase, and r²SCAN+rVV10 relaxed 6. Of PET-MAD's starts, 10 came from the forms that like dopants or hosts take. DFT was given 1 of its starts since a like film or a separate search had ended in that form. The others ended -0.58 (with the H out of this depth), -0.49 (with the H out of this depth), +0.11, +0.11 and +0.26 eV from this one.", "r²SCAN+rVV10_change_in_the_bonds_far_from_them_A": 0.03, "that_change_in_each_layer_from_the_top_A": [0.99, 0.48, 0.13, 0.04, 0.02, 0.01], "solution_energy_eV_per_La": {"r²SCAN+rVV10": 0.206, "r²SCAN": 0.308, "PBEsol": 0.1, "LDA": -0.218, "one-shot HSE06": 0.362, "methods_agree_on_the_sign": "no"}, "change_from_the_undoped_film_in_the_top's_vacuum_over_the_bottom's_eV": {"r²SCAN+rVV10": -0.76, "r²SCAN": -0.76, "PBEsol": -0.72, "LDA": -0.72}, "the_film's_own_edges_eV": {"r²SCAN+rVV10": {"top": {"ionisation_energy": 6.64, "electron_affinity": 2.91}, "bottom": {"ionisation_energy": 7.59, "electron_affinity": 3.86}, "gap": 3.73}, "one-shot HSE06": {"top": {"ionisation_energy": 7.41, "electron_affinity": 2.43}, "bottom": {"ionisation_energy": 8.36, "electron_affinity": 3.38}, "gap": 4.97}}, "r²SCAN+rVV10_sites": [{"what": "La", "depth_under_the_top_layer_A": 2.54, "coordination": 5.5, "bond_A": 2.377, "bader_charge_e": 2.15}, {"what": "H", "depth_under_the_top_layer_A": -0.4, "distances_to_those_before_A": [2.95]}]}, "in the middle": {"search": "PET-MAD relaxed 575 starts, of which 115 left the phase, and r²SCAN+rVV10 relaxed 5. Of PET-MAD's starts, 4 came from the forms that like dopants or hosts take. The others ended +0.07, +0.13, +0.17 and +0.22 (out of the phase) eV from this one.", "r²SCAN+rVV10_change_in_the_bonds_far_from_them_A": 0.07, "that_change_in_each_layer_from_the_top_A": [0.02, 0.04, 0.11, 0.28, 0.28, 0.2], "solution_energy_eV_per_La": {"r²SCAN+rVV10": 0.511, "r²SCAN": 0.54, "PBEsol": 0.418, "LDA": 0.185, "one-shot HSE06": 0.54, "methods_agree_on_the_sign": "yes"}, "change_from_the_undoped_film_in_the_top's_vacuum_over_the_bottom's_eV": {"r²SCAN+rVV10": 0.19, "r²SCAN": 0.19, "PBEsol": 0.18, "LDA": 0.18}, "the_film's_own_edges_eV": {"r²SCAN+rVV10": {"top": {"ionisation_energy": 7.52, "electron_affinity": 3.48}, "bottom": {"ionisation_energy": 7.53, "electron_affinity": 3.49}, "gap": 4.04}, "one-shot HSE06": {"top": {"ionisation_energy": 8.29, "electron_affinity": 3.01}, "bottom": {"ionisation_energy": 8.3, "electron_affinity": 3.02}, "gap": 5.28}}, "r²SCAN+rVV10_sites": [{"what": "La", "depth_under_the_top_layer_A": 8.18, "coordination": 6.8, "bond_A": 2.398, "bader_charge_e": 2.16}, {"what": "H", "depth_under_the_top_layer_A": 10.74, "distances_to_those_before_A": [2.63]}]}}, "r²SCAN+rVV10_structure_with_the_dopants_in_the_top_layer": {"cell_A": [[5.039, 0.0, 0.0], [0.0, 10.123, 0.0], [0.0, 0.0, 29.7]], "fractional_positions": {"H": "0.3573 0.3634 0.7650", "O": "0.4985 0.4257 0.7574; 0.8575 0.7409 0.7501; 0.4280 0.9743 0.7474; 0.0515 0.2584 0.7448; 0.9669 0.5181 0.6900; 0.9224 0.0274 0.6896; 0.5002 0.2322 0.6788; 0.4606 0.7395 0.6749; 0.5033 0.4808 0.6639; 0.4514 0.9926 0.6597; 0.9453 0.7802 0.6540; 0.9809 0.2632 0.6527; 0.0656 0.5362 0.6012; 0.0518 0.0281 0.5987; 0.5367 0.2373 0.5874; 0.5415 0.7341 0.5860; 0.5378 0.4873 0.5758; 0.5315 0.9874 0.5747; 0.0658 0.2848 0.5619; 0.0651 0.7811 0.5608; 0.9435 0.5358 0.5113; 0.9422 0.0363 0.5107; 0.4682 0.2359 0.4978; 0.4669 0.7359 0.4973; 0.4698 0.4877 0.4873; 0.4683 0.9877 0.4868; 0.9380 0.2848 0.4722; 0.9363 0.7855 0.4719; 0.0602 0.5362 0.4222; 0.0583 0.0358 0.4218; 0.5336 0.2375 0.4096; 0.5343 0.7373 0.4094; 0.5325 0.4888 0.3971; 0.5311 0.9888 0.3968; 0.0632 0.2834 0.3837; 0.0633 0.7830 0.3834; 0.9540 0.5296 0.3322; 0.9541 0.0294 0.3320; 0.4819 0.2375 0.3226; 0.4814 0.7375 0.3225; 0.4787 0.4884 0.3039; 0.4789 0.9884 0.3035; 0.9598 0.2711 0.2951; 0.9590 0.7714 0.2949; 0.9982 0.5027 0.2404; 0.9984 0.0029 0.2403; 0.4938 0.2350 0.2351; 0.4932 0.7344 0.2350", "La": "0.2479 0.6305 0.7327", "Hf": "0.2460 0.1117 0.7123; 0.7406 0.6135 0.6323; 0.7342 0.1081 0.6288; 0.2639 0.1115 0.5420; 0.2715 0.6091 0.5416; 0.7359 0.6120 0.4529; 0.7347 0.1118 0.4528; 0.2659 0.6140 0.3635; 0.2647 0.1143 0.3634; 0.7401 0.6190 0.2725; 0.7406 0.1190 0.2725", "Zr": "0.7021 0.8711 0.7100; 0.7743 0.3567 0.7088; 0.2768 0.3676 0.6217; 0.2608 0.8549 0.6194; 0.7403 0.3611 0.5315; 0.7375 0.8613 0.5311; 0.2655 0.3620 0.4427; 0.2650 0.8621 0.4424; 0.7420 0.3638 0.3538; 0.7419 0.8638 0.3537; 0.2556 0.3639 0.2654; 0.2554 0.8638 0.2652"}}, "notes_on_the_results": {"doubts": ["The film with the dopants in the top layer is only metastable. Another, in which the bonds far from them change by 0.44 Å, lies 0.31 eV a cell lower in r²SCAN+rVV10. No barrier towards the lower film was calculated, so this one may only rest on a shoulder on the way there.", "Another start with the dopants in the second layer ended 0.58 eV a cell lower in r²SCAN+rVV10, but isn't counted, since the H moved well over a layer from that depth.", "PET-MAD hasn't shown that the film with the dopants in the second layer returns to its phase with the host's own atoms put back, so its values may include a lasting rearrangement of the host.", "With the dopants in the second layer, the H has ended at the top face, so the values there include its own segregation.", "The undoped film may have such a lower form too, whether or not its own record has found one, so this doesn't show that the dopants cause it."]}, "run_times": ["a crystal's r²SCAN+rVV10 relaxation in VASP, with steps from PET-MAD, 2 runs (12 atoms): 281 to 473 s each on 16 vCPUs (AMD EPYC, Intel Xeon).", "a search of the faces with the learned potential PET-MAD, 4 runs (36 to 72 atoms): 195 to 496 s each on 16 vCPUs (AMD EPYC, Intel Xeon).", "a film's r²SCAN+rVV10 relaxation in VASP, with steps from PET-MAD, 24 runs (36 to 73 atoms): 723 to 2,674 s each on 16 vCPUs (AMD EPYC, Intel Xeon).", "a search of the dopants' sites with the learned potential PET-MAD, 12 runs (73 atoms): 239 to 481 s each on 32 vCPUs (AMD EPYC, Intel Xeon).", "a search of the dopants' sites with the learned potential PET-MAD, 8 runs (73 atoms): 25 to 163 s each on 8 vCPUs (AMD EPYC, Intel Xeon).", "a film's single points in VASP, in r²SCAN+rVV10, r²SCAN, PBEsol and the LDA, with Bader's charges by critic2, 4 runs (72 to 73 atoms): 1,575 to 2,582 s each on 16 vCPUs (AMD EPYC, Intel Xeon).", "a film's one-shot HSE06 single point in VASP, after one in r²SCAN+rVV10, 4 runs (72 to 73 atoms): 1,021 to 1,693 s each on 16 vCPUs (AMD EPYC, Intel Xeon).", "a crystal's single points in VASP, in r²SCAN+rVV10, r²SCAN, PBEsol and the LDA, with Bader's charges by critic2, 2 runs (5 to 24 atoms): 186 to 302 s each on 8 vCPUs (AMD EPYC).", "a crystal's one-shot HSE06 single point in VASP, after one in r²SCAN+rVV10 (24 atoms): 170 s on 16 vCPUs (AMD EPYC).", "a crystal's r²SCAN+rVV10 relaxation in VASP, with steps from PET-MAD (5 atoms): 461 s on 8 vCPUs (AMD EPYC).", "a crystal's one-shot HSE06 single point in VASP, after one in r²SCAN+rVV10, 2 runs (5 to 12 atoms): 135 to 155 s each on 8 vCPUs (AMD EPYC).", "a crystal's single points in VASP, in r²SCAN+rVV10, r²SCAN, PBEsol and the LDA, with Bader's charges by critic2 (12 atoms): 176 s on 16 vCPUs (AMD EPYC).", "a molecule's r²SCAN+rVV10 relaxation in VASP, and its single points in the other functionals (3 atoms): 457 s on 16 vCPUs (AMD EPYC)."]}